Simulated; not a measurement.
{"formula": "Sr2Au4Ge3Si", "space_group": "P-4m2", "property": "Bader charges", "method": {"name": "r²SCAN, with Bader's analysis of the density", "program": "our DFT code", "known_error": "In our tests on over 100 crystals, our DFT code's and VASP's mean charges of an element differed by 0.01 e in the median, and by about 0.3 e at most, in perchlorates, where our DFT code's match a calculation with all the electrons."}, "notes": ["Sites are numbered by element in the order of the structure's list, and are given only where an element's atoms differ by 0.05 e or more.", "A Bader charge is not an oxidation state: in a salt it's usually smaller, and in an alloy it also counts how the atoms share the space.", "Our own script averages the atoms' charges, and gives any maximum of the density on a bond between two like atoms of a non-metal or metalloid to those atoms.", "Electrons between the atoms, as in an electride, count as an atom's unless the density has a maximum there.", "The values leave out spin–orbit coupling."], "values": {"mean_charges_e": {"Sr": 1.44, "Au": -0.89, "Ge": 0.12, "Si": 0.32}, "charges_of_unlike_sites_e": {"Au1": -0.69, "Au2": -0.69, "Au3": -1.09, "Ge1": 0.22, "Ge2": 0.07}, "mean_basin_volumes_Å3": {"Sr": 18.6, "Au": 25.1, "Ge": 18.8, "Si": 17.6}}, "structure": {"cell": {"a": 4.475, "c": 10.562}, "sites": [["Sr", "2g", 0, 0.5, 0.2484], ["Au", "1a", 0, 0, 0], ["Au", "1b", 0.5, 0.5, 0], ["Au", "2g", 0, 0.5, 0.623], ["Ge", "1c", 0.5, 0.5, 0.5], ["Ge", "2g", 0, 0.5, 0.8666], ["Si", "1d", 0, 0, 0.5]], "relaxed_in": "r²SCAN", "starting_structure": "a calculated one from the Alexandria database"}, "ground_state": {"method": "r²SCAN", "program": "our DFT code", "energy_above_hull_meV_per_atom": 37, "magnetic_order": "none"}, "run_times": {"this_property": ["Our DFT code, r²SCAN single point with Bader charges (10 atoms, 432 k-points): 38 s on 4 vCPUs (AMD EPYC)."]}}